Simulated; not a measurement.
{"material": "NbAl₃ on AlAs(110)", "family": "metallic compounds on III–V and II–VI semiconductors", "design": {"semiconductor": "AlAs", "face": "(110)", "contact": "NbAl3"}, "name": "NbAl₃ on AlAs(110)", "semiconductor": "AlAs", "semiconductor_face": "(110)", "contact": "NbAl3", "contact_structure": "D0₂₂", "contact_space_group": "I4/mmm", "spin": "none, so any magnetic order is left out", "terminating_element": null, "segregated_element": null, "method": "Periodic cells of alternating semiconductor and contact, each with two interfaces and its own orientation of the contact, which takes the strain. The learned potential PET-MAD chose each cell's endings and arrangement. Our DFT code then relaxed all but the semiconductor's middle in r²SCAN (PAW, 480 eV). A barrier joins r²SCAN's Fermi level to the bulk's HSE06 band edges through the electrostatic potential in that middle, with spin–orbit coupling in the valence edge. It and the interface energy are means of the cell's two interfaces. The interface energy is against the bulk semiconductor and the strained contact, whose strain energy is the learned potential's, at the chemical potentials given, which are in the middle of any range that is left free, and against the pure element for any added atoms. That with no reservoir has each cell at the potentials that favour it least, of those that the two crystals allow. A relaxation has settled once its forces are under 0.12 eV/Å and the next step promises under 0.03 eV, or once they are under 0.35 eV/Å and two steps have gained under 0.03 eV.", "check_against_measurements": {"summary": "This method failed its comparison with measurements on such contacts. Against 47 published barriers of cleanly laid contacts on III–V crystals, nearly all pure metals and two on an antimony-covered face, it was 0.30 eV off (root mean square), and 0.19 eV too low on average. The difference between two contacts on one crystal was 0.22 eV off, which is worse than the 0.17 eV of predicting none, though the difference between two semiconductors under one metal did beat that. These compounds, the ordered alloys and interface energies are unchecked. So these values are this method's, and aren't known to be a real contact's.", "properties": {}}, "notes": ["arsenic's chemical potential is against its layers as r²SCAN relaxed them, which lie much further apart than in grey arsenic", "every interface is clean and at 0 K; the search lets the outer 3 to 4 Å of each crystal mix, which for a reactive metal can take up most or all of the contact, as that may be only 11 Å thick", "the search is short and can miss the lowest arrangement, and the barriers have no image lowering or band bending", "the k-mesh is shifted to leave out the zone's centre, so states at a band's very edge aren't sampled; a negative barrier means that the Fermi level lies in the band, and its size is rough", "VASP supplied the band edges' small steps from the k-mesh to the true extrema, and the spin–orbit shift"], "electron_barrier_eV": 0.61, "hole_barrier_eV": 1.38, "hse06_band_gap_eV": 1.99, "interface_energy_J_per_m2": 1.58, "interface_energy_with_no_reservoir_J_per_m2": 1.8, "values_are": "means over the cells", "cells_without_a_result": 0, "barrier_standard_error_eV": 0.08, "barrier_standard_error_is": "from the 0.14 eV by which such a contact's cells usually scatter", "chemical_potentials_against_the_elements_eV": {"Al": -0.32, "As": -0.93, "Nb": -0.96}, "cells": [{"contact_face": "(001)", "contact_strains_percent": [4.7, -1.3], "area_angstrom2": 91.1, "formula": "Al126As60Nb18", "electron_barrier_eV": 0.55, "hole_barrier_eV": 1.45, "interface_energy_J_per_m2": 1.72, "k_mesh": [4, 2, 1], "largest_force_eV_per_angstrom": 0.062, "relaxation_settled": true, "thickest_mixed_layer_angstrom": 0.0, "contact_atoms": 84, "contact_atoms_over_3.6_angstrom_from_the_semiconductors": 60, "structure_from_the_learned_potential": {"lattice_angstrom": [[8.028, 0.0, 0.0], [0.0, 11.353, 0.0], [-4.03, -3.808, 45.35]], "species": ["Al", "Al", "Al", "Al", "Al", "Al", "Nb", "Nb", "Nb", "Nb", "Nb", "Nb", "Al", "Al", "Al", "Al", "Al", "Al", "Al", "Al", "Al", "Al", "Al", "Al", "As", "As", "As", "As", "Al", "Al", "Al", "Al", "Al", "Al", "Al", "Al", "As", "As", "As", "As", "As", "As", "As", "As", "Al", "Al", "Al", "Al", "Al", "Al", "Al", "Al", "As", "As", "As", "As", "Al", "As", "Al", "As", "Al", "As", "Al", "As", "Al", "As", "Al", "As", "Al", "As", "Al", "As", "Al", "As", "Al", "As", "Al", "As", "Al", "As", "Al", "As", "Al", "As", "Al", "As", "Al", "As", "Al", "As", "Al", "As", "Al", "As", "Al", "As", "Al", "As", "Al", "As", "Al", "As", "Al", "As", "Al", "As", "Al", "As", "Al", "As", "Al", "As", "As", "As", "As", "As", "Al", "Al", "Al", "Al", "Al", "Al", "Al", "Al", "As", "As", "As", "As", "As", "As", "As", "As", "Al", "Al", "Al", "Al", "Al", "Al", "Al", "Al", "As", "As", "As", "As", "Al", "Al", "Al", "Al", "Al", "Al", "Al", "Al", "Al", "Al", "Al", "Al", "Nb", "Nb", "Nb", "Nb", "Nb", "Nb", "Al", "Al", "Al", "Al", "Al", "Al", "Al", "Al", "Al", "Al", "Al", "Al", "Al", "Al", "Al", "Al", "Al", "Al", "Nb", "Nb", "Nb", "Nb", "Nb", "Nb", "Al", "Al", "Al", "Al", "Al", "Al", "Al", "Al", "Al", "Al", "Al", "Al", "Al", "Al", "Al", "Al", "Al", "Al"], "cartesian_positions_angstrom": [[1.006, 4.288, -18.477], [5.02, 4.288, -18.477], [0.938, 8.084, -18.424], [4.952, 8.084, -18.424], [4.975, 0.502, -18.424], [0.961, 0.502, -18.424], [6.918, 9.953, -18.399], [2.904, 9.953, -18.399], [6.997, 6.193, -18.398], [2.983, 6.193, -18.398], [3.03, 2.417, -18.352], [7.043, 2.417, -18.352], [5.032, 6.119, -16.464], [1.018, 6.119, -16.464], [7.0, 0.488, -16.452], [2.987, 0.488, -16.452], [6.981, 8.057, -16.339], [2.968, 8.057, -16.339], [0.852, 9.968, -16.324], [4.866, 9.968, -16.324], [1.068, 2.442, -16.314], [7.079, 4.316, -16.31], [3.066, 4.316, -16.31], [5.082, 2.442, -16.314], [2.014, 7.12, -14.109], [6.028, 7.12, -14.109], [2.015, 1.481, -14.076], [6.029, 1.481, -14.076], [4.162, 11.259, -14.073], [0.149, 11.259, -14.073], [3.914, 5.528, -14.053], [7.928, 5.528, -14.054], [1.93, 8.522, -12.054], [5.943, 8.522, -12.054], [2.097, 2.844, -12.02], [6.111, 2.844, -12.02], [3.939, 9.921, -12.046], [7.953, 9.921, -12.046], [0.09, 4.241, -12.008], [4.104, 4.241, -12.008], [6.027, 7.097, -10.057], [2.013, 7.097, -10.057], [2.012, 1.403, -10.043], [6.026, 1.403, -10.043], [4.011, 11.345, -10.021], [8.025, 11.345, -10.021], [4.027, 5.688, -10.01], [0.013, 5.688, -10.01], [2.004, 2.835, -8.022], [6.028, 8.513, -8.023], [6.018, 2.835, -8.022], [2.015, 8.513, -8.023], [0.009, 9.925, -8.03], [4.022, 9.925, -8.03], [4.011, 4.251, -8.031], [8.024, 4.251, -8.031], [0.0, 0.0, -6.021], [6.021, 7.095, -6.021], [0.0, 5.676, -6.021], [6.021, 1.419, -6.021], [4.014, 0.0, -6.021], [2.007, 7.095, -6.021], [4.014, 5.676, -6.021], [2.007, 1.419, -6.021], [2.007, 2.838, -4.014], [0.0, 9.934, -4.014], [2.007, 8.514, -4.014], [0.0, 4.257, -4.014], [6.021, 2.838, -4.014], [4.014, 9.934, -4.014], [6.021, 8.514, -4.014], [4.014, 4.257, -4.014], [4.014, 5.676, -2.007], [2.007, 1.419, -2.007], [4.014, 0.0, -2.007], [2.007, 7.095, -2.007], [8.028, 5.676, -2.007], [6.021, 1.419, -2.007], [8.028, 0.0, -2.007], [6.021, 7.095, -2.007], [6.021, 8.514, 0.0], [4.014, 4.257, 0.0], [6.021, 2.838, 0.0], [4.014, 9.934, 0.0], [2.007, 8.514, 0.0], [0.0, 4.257, 0.0], [2.007, 2.838, 0.0], [0.0, 9.934, 0.0], [0.0, 0.0, 2.007], [6.021, 7.095, 2.007], [0.0, 5.676, 2.007], [6.021, 1.419, 2.007], [4.014, 0.0, 2.007], [2.007, 7.095, 2.007], [4.014, 5.676, 2.007], [2.007, 1.419, 2.007], [2.007, 2.838, 4.014], [0.0, 9.934, 4.014], [2.007, 8.514, 4.014], [0.0, 4.257, 4.014], [6.021, 2.838, 4.014], [4.014, 9.934, 4.014], [6.021, 8.514, 4.014], [4.014, 4.257, 4.014], [4.014, 5.676, 6.021], [2.007, 1.419, 6.021], [4.014, 0.0, 6.021], [2.007, 7.095, 6.021], [0.0, 5.676, 6.021], [6.021, 1.419, 6.021], [0.0, 0.0, 6.021], [6.021, 7.095, 6.021], [8.02, 4.25, 8.031], [4.018, 9.925, 8.031], [4.006, 4.25, 8.031], [0.004, 9.925, 8.032], [6.023, 8.512, 8.023], [2.01, 8.512, 8.023], [6.014, 2.833, 8.023], [2.0, 2.833, 8.023], [0.003, 5.686, 10.01], [4.017, 5.686, 10.01], [4.004, 11.343, 10.024], [8.017, 11.344, 10.024], [6.018, 1.401, 10.044], [2.004, 1.401, 10.044], [6.017, 7.095, 10.056], [2.003, 7.095, 10.056], [4.09, 4.24, 12.009], [0.076, 4.24, 12.009], [3.928, 9.914, 12.045], [7.942, 9.914, 12.045], [6.096, 2.844, 12.019], [2.082, 2.844, 12.019], [5.934, 8.517, 12.053], [1.92, 8.516, 12.053], [3.898, 5.524, 14.054], [7.912, 5.524, 14.054], [4.14, 11.254, 14.07], [0.126, 11.254, 14.07], [1.992, 1.475, 14.071], [6.006, 1.476, 14.071], [1.996, 7.115, 14.11], [6.01, 7.115, 14.11], [3.05, 4.297, 16.303], [5.065, 2.424, 16.306], [1.051, 2.424, 16.306], [7.063, 4.297, 16.303], [4.854, 9.947, 16.316], [0.84, 9.947, 16.316], [2.961, 8.04, 16.336], [6.975, 8.04, 16.336], [2.968, 0.461, 16.444], [6.981, 0.461, 16.444], [1.004, 6.1, 16.457], [5.017, 6.1, 16.457], [3.018, 2.394, 18.346], [7.031, 2.394, 18.346], [2.973, 6.172, 18.391], [6.987, 6.172, 18.391], [2.895, 9.933, 18.394], [6.909, 9.933, 18.394], [0.95, 0.481, 18.416], [4.964, 0.481, 18.416], [4.944, 8.062, 18.421], [0.93, 8.062, 18.421], [0.994, 4.266, 18.471], [5.008, 4.266, 18.471], [2.95, 8.062, 20.552], [2.975, 4.272, 20.552], [2.96, 0.483, 20.538], [6.964, 8.062, 20.552], [6.989, 4.272, 20.552], [6.974, 0.483, 20.538], [4.955, 9.949, 20.556], [4.974, 6.173, 20.565], [4.984, 2.372, 20.547], [0.942, 9.949, 20.556], [0.96, 6.173, 20.565], [0.971, 2.372, 20.547], [0.961, 0.488, 22.672], [0.954, 8.061, 22.678], [0.958, 4.272, 22.667], [4.975, 0.488, 22.672], [4.968, 8.061, 22.678], [4.972, 4.272, 22.667], [2.963, 9.948, 22.676], [2.961, 6.168, 22.675], [2.967, 2.378, 22.664], [6.977, 9.948, 22.676], [6.974, 6.168, 22.675], [6.981, 2.378, 22.664], [0.966, 9.941, 24.795], [0.937, 6.161, 24.788], [0.959, 2.385, 24.775], [4.98, 9.941, 24.795], [4.951, 6.161, 24.788], [4.972, 2.385, 24.775], [2.976, 0.488, 24.788], [2.957, 8.052, 24.806], [2.95, 4.274, 24.79], [6.989, 0.488, 24.788], [6.971, 8.052, 24.806], [6.963, 4.274, 24.79]]}, "structure_relaxed_in_r2scan": {"lattice_angstrom": [[8.028, 0.0, 0.0], [0.0, 11.353, 0.0], [-3.967, -3.842, 45.427]], "species": ["Al", "Al", "Al", "Al", "Al", "Al", "Nb", "Nb", "Nb", "Nb", "Nb", "Nb", "Al", "Al", "Al", "Al", "Al", "Al", "Al", "Al", "Al", "Al", "Al", "Al", "As", "As", "As", "As", "Al", "Al", "Al", "Al", "Al", "Al", "Al", "Al", "As", "As", "As", "As", "As", "As", "As", "As", "Al", "Al", "Al", "Al", "Al", "Al", "Al", "Al", "As", "As", "As", "As", "Al", "As", "Al", "As", "Al", "As", "Al", "As", "Al", "As", "Al", "As", "Al", "As", "Al", "As", "Al", "As", "Al", "As", "Al", "As", "Al", "As", "Al", "As", "Al", "As", "Al", "As", "Al", "As", "Al", "As", "Al", "As", "Al", "As", "Al", "As", "Al", "As", "Al", "As", "Al", "As", "Al", "As", "Al", "As", "Al", "As", "Al", "As", "Al", "As", "As", "As", "As", "As", "Al", "Al", "Al", "Al", "Al", "Al", "Al", "Al", "As", "As", "As", "As", "As", "As", "As", "As", "Al", "Al", "Al", "Al", "Al", "Al", "Al", "Al", "As", "As", "As", "As", "Al", "Al", "Al", "Al", "Al", "Al", "Al", "Al", "Al", "Al", "Al", "Al", "Nb", "Nb", "Nb", "Nb", "Nb", "Nb", "Al", "Al", "Al", "Al", "Al", "Al", "Al", "Al", "Al", "Al", "Al", "Al", "Al", "Al", "Al", "Al", "Al", "Al", "Nb", "Nb", "Nb", "Nb", "Nb", "Nb", "Al", "Al", "Al", "Al", "Al", "Al", "Al", "Al", "Al", "Al", "Al", "Al", "Al", "Al", "Al", "Al", "Al", "Al"], "cartesian_positions_angstrom": [[0.922, 4.367, -18.51], [4.936, 4.367, -18.51], [0.849, 8.138, -18.436], [4.863, 8.138, -18.436], [4.914, 0.58, -18.394], [0.901, 0.58, -18.394], [6.838, 10.022, -18.427], [2.824, 10.022, -18.427], [6.901, 6.244, -18.461], [2.887, 6.244, -18.461], [2.962, 2.5, -18.404], [6.976, 2.5, -18.404], [4.929, 6.237, -16.498], [0.915, 6.237, -16.498], [6.973, 0.572, -16.467], [2.959, 0.572, -16.467], [6.885, 8.093, -16.317], [2.871, 8.093, -16.317], [0.773, 9.975, -16.33], [4.787, 9.975, -16.33], [1.045, 2.506, -16.319], [6.997, 4.412, -16.328], [2.983, 4.412, -16.328], [5.059, 2.506, -16.319], [2.061, 7.107, -14.038], [6.074, 7.107, -14.038], [2.014, 1.409, -14.103], [6.027, 1.409, -14.103], [4.176, 11.169, -14.084], [0.162, 11.169, -14.084], [3.979, 5.569, -14.056], [7.993, 5.569, -14.056], [1.987, 8.508, -12.029], [6.001, 8.508, -12.029], [2.159, 2.805, -12.056], [6.172, 2.805, -12.056], [3.989, 9.912, -11.996], [8.002, 9.912, -11.996], [0.145, 4.205, -12.038], [4.159, 4.205, -12.038], [6.051, 7.071, -10.039], [2.037, 7.071, -10.039], [2.043, 1.408, -10.037], [6.057, 1.408, -10.037], [4.044, 11.348, -10.015], [8.058, 11.348, -10.015], [4.052, 5.656, -10.041], [0.038, 5.656, -10.041], [2.019, 2.835, -8.031], [6.043, 8.502, -8.034], [6.032, 2.835, -8.031], [2.029, 8.502, -8.034], [0.023, 9.923, -8.019], [4.037, 9.923, -8.019], [4.025, 4.252, -8.026], [8.038, 4.252, -8.026], [0.0, 0.0, -6.021], [6.021, 7.095, -6.021], [0.0, 5.676, -6.021], [6.021, 1.419, -6.021], [4.014, 0.0, -6.021], [2.007, 7.095, -6.021], [4.014, 5.676, -6.021], [2.007, 1.419, -6.021], [2.007, 2.838, -4.014], [0.0, 9.934, -4.014], [2.007, 8.514, -4.014], [0.0, 4.257, -4.014], [6.021, 2.838, -4.014], [4.014, 9.934, -4.014], [6.021, 8.514, -4.014], [4.014, 4.257, -4.014], [4.014, 5.676, -2.007], [2.007, 1.419, -2.007], [4.014, 0.0, -2.007], [2.007, 7.095, -2.007], [8.028, 5.676, -2.007], [6.021, 1.419, -2.007], [8.028, 0.0, -2.007], [6.021, 7.095, -2.007], [6.021, 8.514, 0.0], [4.014, 4.257, 0.0], [6.021, 2.838, 0.0], [4.014, 9.934, 0.0], [2.007, 8.514, 0.0], [0.0, 4.257, 0.0], [2.007, 2.838, 0.0], [0.0, 9.934, 0.0], [0.0, 0.0, 2.007], [6.021, 7.095, 2.007], [0.0, 5.676, 2.007], [6.021, 1.419, 2.007], [4.014, 0.0, 2.007], [2.007, 7.095, 2.007], [4.014, 5.676, 2.007], [2.007, 1.419, 2.007], [2.007, 2.838, 4.014], [0.0, 9.934, 4.014], [2.007, 8.514, 4.014], [0.0, 4.257, 4.014], [6.021, 2.838, 4.014], [4.014, 9.934, 4.014], [6.021, 8.514, 4.014], [4.014, 4.257, 4.014], [4.014, 5.676, 6.021], [2.007, 1.419, 6.021], [4.014, 0.0, 6.021], [2.007, 7.095, 6.021], [0.0, 5.676, 6.021], [6.021, 1.419, 6.021], [0.0, 0.0, 6.021], [6.021, 7.095, 6.021], [8.038, 4.247, 8.024], [4.037, 9.918, 8.017], [4.025, 4.247, 8.024], [0.023, 9.918, 8.017], [6.043, 8.498, 8.034], [2.029, 8.498, 8.034], [6.032, 2.831, 8.031], [2.019, 2.831, 8.031], [0.039, 5.648, 10.039], [4.053, 5.648, 10.039], [4.046, 11.34, 10.013], [8.06, 11.34, 10.013], [6.059, 1.399, 10.034], [2.045, 1.399, 10.034], [6.052, 7.063, 10.037], [2.038, 7.063, 10.037], [4.162, 4.19, 12.031], [0.148, 4.19, 12.031], [3.993, 9.9, 11.991], [8.007, 9.9, 11.991], [6.175, 2.792, 12.053], [2.161, 2.792, 12.053], [6.006, 8.495, 12.029], [1.992, 8.495, 12.029], [3.988, 5.548, 14.05], [8.002, 5.548, 14.05], [4.192, 11.147, 14.08], [0.178, 11.147, 14.08], [2.025, 1.389, 14.098], [6.039, 1.389, 14.098], [2.071, 7.084, 14.031], [6.085, 7.084, 14.031], [3.01, 4.372, 16.319], [5.084, 2.466, 16.312], [1.07, 2.466, 16.312], [7.024, 4.372, 16.319], [4.812, 9.929, 16.316], [0.798, 9.929, 16.316], [2.899, 8.05, 16.307], [6.913, 8.05, 16.307], [2.984, 0.525, 16.461], [6.997, 0.525, 16.461], [0.944, 6.192, 16.487], [4.958, 6.192, 16.487], [2.994, 2.452, 18.389], [7.008, 2.452, 18.389], [2.92, 6.202, 18.451], [6.934, 6.202, 18.451], [2.854, 9.971, 18.415], [6.868, 9.971, 18.415], [0.93, 0.529, 18.387], [4.943, 0.529, 18.387], [4.893, 8.09, 18.427], [0.88, 8.09, 18.427], [0.956, 4.323, 18.496], [4.969, 4.323, 18.496], [2.916, 8.089, 20.564], [2.94, 4.309, 20.576], [2.931, 0.518, 20.546], [6.929, 8.089, 20.564], [6.954, 4.309, 20.576], [6.945, 0.518, 20.546], [4.926, 9.992, 20.58], [4.939, 6.201, 20.599], [4.95, 2.406, 20.579], [0.912, 9.992, 20.58], [0.925, 6.201, 20.599], [0.936, 2.406, 20.579], [0.925, 0.513, 22.69], [0.918, 8.094, 22.714], [0.92, 4.302, 22.715], [4.939, 0.513, 22.69], [4.931, 8.094, 22.714], [4.934, 4.302, 22.715], [2.93, 9.978, 22.701], [2.927, 6.199, 22.716], [2.931, 2.406, 22.703], [6.943, 9.978, 22.701], [6.941, 6.199, 22.716], [6.945, 2.406, 22.703], [0.943, 9.97, 24.832], [0.918, 6.204, 24.835], [0.932, 2.407, 24.819], [4.957, 9.97, 24.832], [4.932, 6.204, 24.835], [4.946, 2.407, 24.819], [2.95, 0.516, 24.839], [2.941, 8.089, 24.87], [2.923, 4.299, 24.849], [6.964, 0.516, 24.839], [6.955, 8.089, 24.87], [6.937, 4.299, 24.849]]}}, {"contact_face": "(001)", "contact_strains_percent": [4.7, -1.3], "area_angstrom2": 91.1, "formula": "Al126As60Nb18", "electron_barrier_eV": 0.72, "hole_barrier_eV": 1.28, "interface_energy_J_per_m2": 1.57, "k_mesh": [6, 2, 1], "largest_force_eV_per_angstrom": 0.058, "relaxation_settled": true, "thickest_mixed_layer_angstrom": 0.0, "contact_atoms": 84, "contact_atoms_over_3.6_angstrom_from_the_semiconductors": 60, "structure_from_the_learned_potential": {"lattice_angstrom": [[0.0, 5.676, 0.0], [-16.055, 0.0, 0.0], [-1.354, 2.827, 45.37]], "species": ["Al", "Al", "Al", "Nb", "Al", "Al", "Al", "Nb", "Nb", "Nb", "Nb", "Nb", "Al", "Al", "Al", "Al", "Al", "Al", "Al", "Al", "Al", "Al", "Al", "Al", "As", "As", "Al", "Al", "Al", "Al", "As", "As", "Al", "Al", "Al", "As", "Al", "As", "As", "As", "As", "As", "As", "As", "Al", "Al", "Al", "Al", "Al", "Al", "Al", "Al", "As", "As", "As", "As", "Al", "As", "Al", "As", "Al", "As", "Al", "As", "Al", "As", "Al", "As", "Al", "As", "Al", "As", "Al", "As", "Al", "As", "Al", "As", "Al", "As", "Al", "As", "Al", "As", "Al", "As", "Al", "As", "Al", "As", "Al", "As", "Al", "As", "Al", "As", "Al", "As", "Al", "As", "Al", "As", "Al", "As", "Al", "As", "Al", "As", "Al", "As", "Al", "As", "As", "As", "As", "As", "Al", "Al", "Al", "Al", "Al", "Al", "Al", "Al", "As", "As", "As", "As", "As", "As", "As", "As", "Al", "Al", "Al", "Al", "As", "As", "Al", "Al", "Al", "Al", "As", "As", "Al", "Al", "Al", "Al", "Al", "Al", "Al", "Al", "Al", "Al", "Al", "Al", "Nb", "Nb", "Nb", "Nb", "Nb", "Al", "Al", "Al", "Nb", "Al", "Al", "Al", "Al", "Al", "Al", "Al", "Al", "Al", "Al", "Al", "Al", "Al", "Al", "Al", "Nb", "Nb", "Nb", "Nb", "Nb", "Nb", "Al", "Al", "Al", "Al", "Al", "Al", "Al", "Al", "Al", "Al", "Al", "Al", "Al", "Al", "Al", "Al", "Al", "Al"], "cartesian_positions_angstrom": [[-14.036, 3.187, -18.484], [-3.328, 3.259, -18.446], [-8.691, 3.264, -18.45], [-14.034, 0.367, -18.457], [-0.658, 0.316, -18.451], [-11.36, 0.319, -18.458], [-6.01, 0.376, -18.426], [-6.007, 3.208, -18.408], [-3.32, 0.42, -18.394], [-8.696, 0.425, -18.398], [-0.65, 3.151, -18.4], [-11.364, 3.154, -18.406], [-12.717, 1.705, -16.452], [-15.348, 1.71, -16.448], [-7.338, 1.819, -16.42], [-4.68, 1.819, -16.418], [-15.359, 4.561, -16.413], [-12.709, 4.559, -16.416], [-2.011, 1.867, -16.375], [-10.006, 1.873, -16.378], [-1.971, 4.665, -16.349], [-4.636, 4.574, -16.365], [-7.381, 4.574, -16.365], [-10.044, 4.675, -16.352], [-14.036, 1.456, -14.168], [-6.009, 1.476, -14.147], [-0.073, 5.557, -14.114], [-11.948, 5.557, -14.118], [-3.996, 5.53, -14.043], [-8.019, 5.533, -14.042], [-2.024, 1.386, -13.956], [-9.992, 1.385, -13.959], [-14.042, 2.851, -12.096], [-6.013, 2.854, -12.063], [-2.009, 2.862, -11.998], [-12.037, 4.243, -12.055], [-10.018, 2.862, -12.0], [-16.044, 4.243, -12.052], [-4.018, 4.243, -11.986], [-8.008, 4.242, -11.987], [-14.042, 1.422, -10.084], [-6.015, 1.417, -10.063], [-1.996, 1.411, -10.027], [-10.034, 1.411, -10.029], [-12.044, 5.676, -10.038], [-16.042, 5.677, -10.037], [-8.02, 5.686, -9.998], [-4.011, 5.687, -9.998], [-14.045, 2.829, -8.039], [-6.018, 2.833, -8.03], [-10.039, 2.84, -8.018], [-1.997, 2.84, -8.017], [-12.045, 4.256, -8.038], [-16.045, 4.256, -8.038], [-8.025, 4.248, -8.021], [-4.01, 4.248, -8.021], [-12.041, 0.0, -6.021], [-14.048, 1.419, -6.021], [-8.028, 0.0, -6.021], [-10.034, 1.419, -6.021], [-4.014, 0.0, -6.021], [-6.021, 1.419, -6.021], [0.0, 0.0, -6.021], [-2.007, 1.419, -6.021], [-10.034, 2.838, -4.014], [-12.041, 4.257, -4.014], [-6.021, 2.838, -4.014], [-8.028, 4.257, -4.014], [-2.007, 2.838, -4.014], [-4.014, 4.257, -4.014], [-14.048, 2.838, -4.014], [0.0, 4.257, -4.014], [-8.028, 0.0, -2.007], [-10.034, 1.419, -2.007], [-4.014, 0.0, -2.007], [-6.021, 1.419, -2.007], [0.0, 0.0, -2.007], [-2.007, 1.419, -2.007], [-12.041, 0.0, -2.007], [-14.048, 1.419, -2.007], [-6.021, 2.838, 0.0], [-8.028, 4.257, 0.0], [-2.007, 2.838, 0.0], [-4.014, 4.257, 0.0], [-14.048, 2.838, 0.0], [0.0, 4.257, 0.0], [-10.034, 2.838, 0.0], [-12.041, 4.257, 0.0], [-4.014, 0.0, 2.007], [-6.021, 1.419, 2.007], [0.0, 0.0, 2.007], [-2.007, 1.419, 2.007], [-12.041, 0.0, 2.007], [-14.048, 1.419, 2.007], [-8.028, 0.0, 2.007], [-10.034, 1.419, 2.007], [-2.007, 2.838, 4.014], [-4.014, 4.257, 4.014], [-14.048, 2.838, 4.014], [0.0, 4.257, 4.014], [-10.034, 2.838, 4.014], [-12.041, 4.257, 4.014], [-6.021, 2.838, 4.014], [-8.028, 4.257, 4.014], [0.0, 0.0, 6.021], [-2.007, 1.419, 6.021], [-12.041, 0.0, 6.021], [-14.048, 1.419, 6.021], [-8.028, 0.0, 6.021], [-10.034, 1.419, 6.021], [-4.014, 0.0, 6.021], [-6.021, 1.419, 6.021], [-8.03, 4.247, 8.021], [-12.043, 4.247, 8.021], [-0.009, 4.254, 8.036], [-4.01, 4.254, 8.036], [-6.017, 2.839, 8.018], [-14.057, 2.839, 8.018], [-10.037, 2.831, 8.032], [-2.01, 2.828, 8.039], [-8.036, 5.683, 10.0], [-12.042, 5.683, 10.0], [-0.013, 5.674, 10.035], [-4.011, 5.674, 10.036], [-6.021, 1.407, 10.028], [-14.057, 1.407, 10.027], [-10.039, 1.416, 10.066], [-2.011, 1.42, 10.084], [-8.046, 4.239, 11.99], [-12.035, 4.239, 11.989], [-4.015, 4.238, 12.048], [-0.011, 4.24, 12.049], [-14.046, 2.862, 11.993], [-6.036, 2.861, 11.995], [-10.041, 2.848, 12.07], [-2.014, 2.846, 12.096], [-6.052, 1.386, 13.955], [-14.034, 1.388, 13.953], [-8.022, 5.532, 14.043], [-12.072, 5.526, 14.045], [-15.979, 5.555, 14.109], [-4.111, 5.548, 14.111], [-10.047, 1.461, 14.149], [-2.02, 1.444, 14.163], [-14.066, 4.658, 16.343], [-8.661, 4.566, 16.364], [-11.403, 4.566, 16.363], [-5.997, 4.658, 16.356], [-6.044, 1.859, 16.377], [-14.032, 1.853, 16.373], [-0.681, 4.545, 16.403], [-3.333, 4.552, 16.408], [-8.706, 1.812, 16.415], [-11.366, 1.814, 16.414], [-3.329, 1.691, 16.443], [-0.695, 1.688, 16.441], [-15.392, 3.144, 18.394], [-4.679, 3.148, 18.401], [-7.348, 0.414, 18.398], [-12.72, 0.41, 18.391], [-10.034, 3.198, 18.406], [-10.036, 0.366, 18.422], [-15.387, 0.307, 18.445], [-4.686, 0.311, 18.455], [-2.008, 0.358, 18.453], [-12.718, 3.248, 18.443], [-7.356, 3.251, 18.45], [-2.01, 3.176, 18.472], [-14.047, 4.615, 20.56], [-11.372, 1.79, 20.562], [-3.349, 4.602, 20.583], [-0.67, 1.764, 20.578], [-8.696, 4.638, 20.565], [-6.022, 1.781, 20.571], [-14.048, 1.774, 20.561], [-11.372, 4.633, 20.561], [-3.348, 1.768, 20.584], [-0.668, 4.599, 20.578], [-8.696, 1.793, 20.567], [-6.022, 4.62, 20.571], [-2.01, 3.187, 22.688], [-15.384, 0.349, 22.678], [-7.36, 3.205, 22.686], [-4.687, 0.358, 22.694], [-12.708, 3.195, 22.674], [-10.034, 0.367, 22.683], [-15.387, 3.188, 22.672], [-12.71, 0.359, 22.678], [-4.688, 3.198, 22.689], [-2.011, 0.35, 22.692], [-10.036, 3.208, 22.678], [-7.362, 0.37, 22.69], [-0.67, 4.601, 24.785], [-14.046, 1.763, 24.779], [-6.022, 4.628, 24.804], [-3.348, 1.775, 24.804], [-11.372, 4.619, 24.795], [-8.698, 1.8, 24.801], [-0.671, 1.76, 24.785], [-14.047, 4.603, 24.781], [-6.022, 1.794, 24.806], [-3.347, 4.611, 24.804], [-11.371, 1.781, 24.796], [-8.698, 4.631, 24.802]]}, "structure_relaxed_in_r2scan": {"lattice_angstrom": [[0.0, 5.676, 0.0], [-16.055, 0.0, 0.0], [-1.354, 2.818, 45.401]], "species": ["Al", "Al", "Al", "Nb", "Al", "Al", "Al", "Nb", "Nb", "Nb", "Nb", "Nb", "Al", "Al", "Al", "Al", "Al", "Al", "Al", "Al", "Al", "Al", "Al", "Al", "As", "As", "Al", "Al", "Al", "Al", "As", "As", "Al", "Al", "Al", "As", "Al", "As", "As", "As", "As", "As", "As", "As", "Al", "Al", "Al", "Al", "Al", "Al", "Al", "Al", "As", "As", "As", "As", "Al", "As", "Al", "As", "Al", "As", "Al", "As", "Al", "As", "Al", "As", "Al", "As", "Al", "As", "Al", "As", "Al", "As", "Al", "As", "Al", "As", "Al", "As", "Al", "As", "Al", "As", "Al", "As", "Al", "As", "Al", "As", "Al", "As", "Al", "As", "Al", "As", "Al", "As", "Al", "As", "Al", "As", "Al", "As", "Al", "As", "Al", "As", "Al", "As", "As", "As", "As", "As", "Al", "Al", "Al", "Al", "Al", "Al", "Al", "Al", "As", "As", "As", "As", "As", "As", "As", "As", "Al", "Al", "Al", "Al", "As", "As", "Al", "Al", "Al", "Al", "As", "As", "Al", "Al", "Al", "Al", "Al", "Al", "Al", "Al", "Al", "Al", "Al", "Al", "Nb", "Nb", "Nb", "Nb", "Nb", "Al", "Al", "Al", "Nb", "Al", "Al", "Al", "Al", "Al", "Al", "Al", "Al", "Al", "Al", "Al", "Al", "Al", "Al", "Al", "Nb", "Nb", "Nb", "Nb", "Nb", "Nb", "Al", "Al", "Al", "Al", "Al", "Al", "Al", "Al", "Al", "Al", "Al", "Al", "Al", "Al", "Al", "Al", "Al", "Al"], "cartesian_positions_angstrom": [[-14.033, 3.178, -18.492], [-3.331, 3.273, -18.442], [-8.682, 3.275, -18.451], [-14.033, 0.342, -18.454], [-0.651, 0.337, -18.434], [-11.362, 0.34, -18.444], [-6.008, 0.418, -18.366], [-6.007, 3.27, -18.423], [-3.304, 0.429, -18.413], [-8.713, 0.43, -18.42], [-0.65, 3.184, -18.434], [-11.36, 3.186, -18.44], [-12.721, 1.726, -16.437], [-15.346, 1.729, -16.434], [-7.329, 1.834, -16.406], [-4.689, 1.831, -16.402], [-15.351, 4.539, -16.411], [-12.713, 4.538, -16.411], [-2.025, 1.923, -16.36], [-9.99, 1.923, -16.366], [-1.974, 4.674, -16.403], [-4.635, 4.616, -16.365], [-7.379, 4.619, -16.371], [-10.036, 4.675, -16.411], [-14.047, 1.436, -14.142], [-6.018, 1.596, -14.118], [-0.03, 5.53, -14.108], [-12.006, 5.534, -14.108], [-4.096, 5.558, -14.045], [-7.938, 5.557, -14.049], [-2.029, 1.3, -13.966], [-10.004, 1.3, -13.97], [-14.046, 2.823, -12.084], [-6.019, 2.896, -12.018], [-2.019, 2.83, -12.04], [-12.042, 4.212, -12.043], [-10.016, 2.83, -12.042], [-16.05, 4.212, -12.041], [-4.009, 4.26, -11.982], [-8.027, 4.262, -11.984], [-14.046, 1.398, -10.072], [-6.019, 1.42, -10.045], [-1.997, 1.418, -10.029], [-10.041, 1.419, -10.031], [-12.038, 5.66, -10.048], [-16.054, 5.661, -10.047], [-8.031, 5.692, -10.002], [-4.006, 5.692, -10.001], [-14.047, 2.822, -8.048], [-6.02, 2.838, -8.031], [-10.041, 2.839, -8.025], [-1.998, 2.839, -8.025], [-12.047, 4.255, -8.031], [-16.047, 4.255, -8.031], [-8.029, 4.253, -8.017], [-4.01, 4.253, -8.016], [-12.041, 0.0, -6.021], [-14.048, 1.419, -6.021], [-8.028, 0.0, -6.021], [-10.034, 1.419, -6.021], [-4.014, 0.0, -6.021], [-6.021, 1.419, -6.021], [0.0, 0.0, -6.021], [-2.007, 1.419, -6.021], [-10.034, 2.838, -4.014], [-12.041, 4.257, -4.014], [-6.021, 2.838, -4.014], [-8.028, 4.257, -4.014], [-2.007, 2.838, -4.014], [-4.014, 4.257, -4.014], [-14.048, 2.838, -4.014], [0.0, 4.257, -4.014], [-8.028, 0.0, -2.007], [-10.034, 1.419, -2.007], [-4.014, 0.0, -2.007], [-6.021, 1.419, -2.007], [0.0, 0.0, -2.007], [-2.007, 1.419, -2.007], [-12.041, 0.0, -2.007], [-14.048, 1.419, -2.007], [-6.021, 2.838, 0.0], [-8.028, 4.257, 0.0], [-2.007, 2.838, 0.0], [-4.014, 4.257, 0.0], [-14.048, 2.838, 0.0], [0.0, 4.257, 0.0], [-10.034, 2.838, 0.0], [-12.041, 4.257, 0.0], [-4.014, 0.0, 2.007], [-6.021, 1.419, 2.007], [0.0, 0.0, 2.007], [-2.007, 1.419, 2.007], [-12.041, 0.0, 2.007], [-14.048, 1.419, 2.007], [-8.028, 0.0, 2.007], [-10.034, 1.419, 2.007], [-2.007, 2.838, 4.014], [-4.014, 4.257, 4.014], [-14.048, 2.838, 4.014], [0.0, 4.257, 4.014], [-10.034, 2.838, 4.014], [-12.041, 4.257, 4.014], [-6.021, 2.838, 4.014], [-8.028, 4.257, 4.014], [0.0, 0.0, 6.021], [-2.007, 1.419, 6.021], [-12.041, 0.0, 6.021], [-14.048, 1.419, 6.021], [-8.028, 0.0, 6.021], [-10.034, 1.419, 6.021], [-4.014, 0.0, 6.021], [-6.021, 1.419, 6.021], [-8.026, 4.251, 8.015], [-12.045, 4.251, 8.014], [-0.008, 4.253, 8.029], [-4.008, 4.253, 8.029], [-6.014, 2.838, 8.024], [-14.057, 2.838, 8.024], [-10.035, 2.836, 8.03], [-2.008, 2.821, 8.047], [-8.023, 5.689, 9.999], [-12.048, 5.689, 9.998], [-0.001, 5.658, 10.044], [-4.016, 5.658, 10.045], [-6.014, 1.415, 10.028], [-14.058, 1.415, 10.026], [-10.036, 1.416, 10.042], [-2.009, 1.396, 10.069], [-8.028, 4.256, 11.979], [-12.045, 4.256, 11.977], [-4.012, 4.208, 12.038], [-0.005, 4.207, 12.036], [-14.035, 2.827, 12.036], [-6.038, 2.827, 12.038], [-10.036, 2.891, 12.016], [-2.009, 2.819, 12.081], [-6.05, 1.295, 13.962], [-14.024, 1.294, 13.958], [-8.113, 5.55, 14.043], [-11.96, 5.55, 14.041], [-16.021, 5.525, 14.103], [-4.051, 5.528, 14.104], [-10.036, 1.586, 14.113], [-2.007, 1.428, 14.136], [-14.069, 4.66, 16.391], [-8.665, 4.604, 16.362], [-11.408, 4.604, 16.357], [-6.008, 4.659, 16.4], [-6.056, 1.908, 16.358], [-14.019, 1.91, 16.352], [-0.693, 4.525, 16.401], [-3.331, 4.525, 16.402], [-8.716, 1.819, 16.398], [-11.357, 1.82, 16.394], [-3.325, 1.712, 16.428], [-0.7, 1.714, 16.425], [-15.394, 3.17, 18.424], [-4.684, 3.171, 18.43], [-7.332, 0.413, 18.412], [-12.741, 0.414, 18.404], [-10.037, 3.256, 18.415], [-10.037, 0.404, 18.357], [-15.394, 0.323, 18.425], [-4.682, 0.324, 18.433], [-2.012, 0.326, 18.445], [-12.713, 3.259, 18.432], [-7.362, 3.259, 18.441], [-2.012, 3.162, 18.483], [-14.051, 4.621, 20.564], [-11.373, 1.812, 20.553], [-3.353, 4.609, 20.584], [-0.67, 1.769, 20.577], [-8.7, 4.653, 20.556], [-6.025, 1.787, 20.572], [-14.05, 1.784, 20.56], [-11.372, 4.652, 20.55], [-3.352, 1.772, 20.584], [-0.668, 4.607, 20.577], [-8.699, 1.813, 20.556], [-6.025, 4.622, 20.577], [-2.009, 3.196, 22.7], [-15.389, 0.358, 22.691], [-7.363, 3.219, 22.704], [-4.686, 0.369, 22.704], [-12.712, 3.207, 22.687], [-10.036, 0.38, 22.688], [-15.387, 3.194, 22.692], [-12.71, 0.368, 22.683], [-4.688, 3.206, 22.707], [-2.011, 0.357, 22.698], [-10.037, 3.22, 22.69], [-7.362, 0.382, 22.7], [-0.673, 4.605, 24.814], [-14.046, 1.769, 24.807], [-6.026, 4.648, 24.838], [-3.347, 1.78, 24.827], [-11.374, 4.624, 24.819], [-8.699, 1.813, 24.835], [-0.675, 1.767, 24.813], [-14.046, 4.608, 24.806], [-6.026, 1.812, 24.841], [-3.348, 4.619, 24.831], [-11.374, 1.782, 24.814], [-8.699, 4.649, 24.835]]}}, {"contact_face": "(112)", "contact_strains_percent": [5.5, 4.7], "area_angstrom2": 91.1, "formula": "Al114As60Nb18", "electron_barrier_eV": 0.57, "hole_barrier_eV": 1.42, "interface_energy_J_per_m2": 1.44, "k_mesh": [6, 2, 1], "largest_force_eV_per_angstrom": 0.091, "relaxation_settled": true, "thickest_mixed_layer_angstrom": 0.0, "contact_atoms": 72, "contact_atoms_over_3.6_angstrom_from_the_semiconductors": 48, "structure_from_the_learned_potential": {"lattice_angstrom": [[0.0, 5.676, 0.0], [-16.055, 0.0, 0.0], [0.461, 2.854, 43.932]], "species": ["Al", "Al", "Al", "Al", "Al", "Al", "Al", "Al", "Al", "Nb", "Nb", "Nb", "Nb", "Al", "Al", "Al", "Al", "Al", "Al", "Nb", "Nb", "Al", "Al", "Al", "As", "Al", "As", "Al", "Al", "As", "As", "Al", "Al", "As", "As", "Al", "Al", "As", "Al", "As", "As", "As", "As", "As", "Al", "Al", "Al", "Al", "Al", "Al", "Al", "Al", "As", "As", "As", "As", "Al", "As", "Al", "As", "Al", "As", "Al", "As", "Al", "As", "Al", "As", "Al", "As", "Al", "As", "Al", "As", "Al", "As", "Al", "As", "Al", "As", "Al", "As", "Al", "As", "Al", "As", "Al", "As", "Al", "As", "Al", "As", "Al", "As", "Al", "As", "Al", "As", "Al", "As", "Al", "As", "Al", "As", "Al", "As", "Al", "As", "Al", "As", "Al", "As", "As", "As", "As", "As", "Al", "Al", "Al", "Al", "Al", "Al", "Al", "Al", "As", "As", "As", "As", "As", "Al", "As", "Al", "Al", "As", "As", "Al", "Al", "As", "As", "Al", "Al", "As", "Al", "As", "Al", "Al", "Al", "Nb", "Nb", "Al", "Al", "Al", "Al", "Al", "Al", "Nb", "Nb", "Nb", "Nb", "Al", "Al", "Al", "Al", "Al", "Al", "Al", "Al", "Al", "Al", "Al", "Al", "Al", "Al", "Al", "Al", "Al", "Al", "Nb", "Nb", "Nb", "Al", "Al", "Al", "Al", "Al", "Al", "Al", "Al", "Al", "Nb", "Nb", "Nb"], "cartesian_positions_angstrom": [[-3.942, 4.655, -18.651], [-6.607, 0.354, -18.69], [-3.983, 1.783, -18.63], [-9.28, 4.639, -18.61], [-9.321, 1.761, -18.6], [-1.269, 0.476, -18.641], [-11.93, 0.347, -18.622], [-14.664, 4.748, -18.57], [-14.658, 1.864, -18.538], [-6.577, 3.198, -18.566], [-1.255, 3.307, -18.523], [-11.92, 3.184, -18.479], [-5.125, 0.335, -16.486], [-2.453, 4.763, -16.471], [-7.679, 1.746, -16.456], [-7.724, 4.606, -16.439], [-12.976, 4.634, -16.391], [-13.053, 1.741, -16.363], [-2.526, 1.862, -16.36], [-10.366, 0.304, -16.356], [-15.877, 0.568, -16.329], [-15.778, 3.458, -16.225], [-5.085, 3.236, -16.193], [-10.258, 3.199, -16.162], [-6.147, 1.571, -14.231], [-3.889, 5.628, -14.169], [-14.11, 1.346, -14.092], [-8.228, 5.807, -14.099], [-12.071, 5.594, -14.052], [-1.811, 1.371, -13.997], [-10.252, 1.593, -13.99], [-16.052, 5.322, -13.923], [-6.001, 2.886, -12.133], [-8.03, 4.305, -12.136], [-3.98, 4.261, -12.121], [-14.041, 2.774, -12.043], [-1.97, 2.826, -12.014], [-12.066, 4.24, -12.02], [-10.038, 2.911, -11.955], [-16.015, 4.175, -11.856], [-6.016, 1.441, -10.118], [-10.023, 1.405, -10.031], [-2.025, 1.398, -10.029], [-14.03, 1.404, -10.018], [-4.028, 5.661, -10.067], [-8.007, 5.681, -10.067], [-12.039, 5.668, -10.011], [-16.049, 5.705, -9.939], [-6.02, 2.825, -8.045], [-2.027, 2.838, -8.018], [-10.016, 2.838, -8.015], [-14.036, 2.844, -8.011], [-8.014, 4.262, -8.056], [-4.027, 4.26, -8.051], [-12.026, 4.248, -8.023], [-0.004, 4.235, -8.002], [-12.041, 0.0, -6.021], [-14.048, 1.419, -6.021], [-8.028, 0.0, -6.021], [-10.034, 1.419, -6.021], [-4.014, 0.0, -6.021], [-6.021, 1.419, -6.021], [0.0, 0.0, -6.021], [-2.007, 1.419, -6.021], [-10.034, 2.838, -4.014], [-12.041, 4.257, -4.014], [-6.021, 2.838, -4.014], [-8.028, 4.257, -4.014], [-2.007, 2.838, -4.014], [-4.014, 4.257, -4.014], [-14.048, 2.838, -4.014], [0.0, 4.257, -4.014], [-8.028, 0.0, -2.007], [-10.034, 1.419, -2.007], [-4.014, 0.0, -2.007], [-6.021, 1.419, -2.007], [0.0, 0.0, -2.007], [-2.007, 1.419, -2.007], [-12.041, 0.0, -2.007], [-14.048, 1.419, -2.007], [-6.021, 2.838, 0.0], [-8.028, 4.257, 0.0], [-2.007, 2.838, 0.0], [-4.014, 4.257, 0.0], [-14.048, 2.838, 0.0], [0.0, 4.257, 0.0], [-10.034, 2.838, 0.0], [-12.041, 4.257, 0.0], [-4.014, 0.0, 2.007], [-6.021, 1.419, 2.007], [0.0, 0.0, 2.007], [-2.007, 1.419, 2.007], [-12.041, 0.0, 2.007], [-14.048, 1.419, 2.007], [-8.028, 0.0, 2.007], [-10.034, 1.419, 2.007], [-2.007, 2.838, 4.014], [-4.014, 4.257, 4.014], [-14.048, 2.838, 4.014], [0.0, 4.257, 4.014], [-10.034, 2.838, 4.014], [-12.041, 4.257, 4.014], [-6.021, 2.838, 4.014], [-8.028, 4.257, 4.014], [0.0, 0.0, 6.021], [-2.007, 1.419, 6.021], [-12.041, 0.0, 6.021], [-14.048, 1.419, 6.021], [-8.028, 0.0, 6.021], [-10.034, 1.419, 6.021], [-4.014, 0.0, 6.021], [-6.021, 1.419, 6.021], [-12.035, 4.233, 8.0], [-0.014, 4.244, 8.02], [-8.013, 4.259, 8.05], [-4.028, 4.26, 8.054], [-14.059, 2.843, 8.011], [-2.025, 2.837, 8.015], [-10.013, 2.835, 8.019], [-6.022, 2.822, 8.047], [-12.046, 5.702, 9.938], [-16.057, 5.665, 10.007], [-4.034, 5.676, 10.065], [-8.012, 5.657, 10.069], [-14.065, 1.4, 10.016], [-2.018, 1.4, 10.027], [-10.014, 1.395, 10.032], [-6.024, 1.438, 10.121], [-12.082, 4.172, 11.855], [-2.003, 2.908, 11.946], [-16.029, 4.234, 12.013], [-10.072, 2.825, 12.016], [-14.055, 2.772, 12.039], [-8.059, 4.259, 12.125], [-4.008, 4.3, 12.134], [-6.039, 2.884, 12.139], [-12.056, 5.322, 13.92], [-1.774, 1.592, 13.979], [-10.244, 1.369, 13.998], [-16.023, 5.587, 14.042], [-3.792, 5.811, 14.088], [-13.991, 1.351, 14.092], [-8.156, 5.635, 14.168], [-5.89, 1.555, 14.228], [-1.801, 3.206, 16.156], [-6.965, 3.258, 16.189], [-12.311, 3.472, 16.207], [-12.222, 0.583, 16.321], [-1.689, 0.315, 16.351], [-9.518, 1.883, 16.352], [-15.066, 1.749, 16.355], [-15.137, 4.639, 16.379], [-4.332, 4.621, 16.428], [-4.374, 1.766, 16.441], [-9.593, 4.778, 16.463], [-6.933, 0.358, 16.489], [-0.131, 3.194, 18.473], [-10.794, 3.325, 18.518], [-5.474, 3.216, 18.564], [-13.45, 1.879, 18.522], [-13.446, 4.762, 18.555], [-0.117, 0.358, 18.612], [-2.735, 1.773, 18.59], [-10.77, 0.495, 18.632], [-2.781, 4.65, 18.6], [-8.072, 1.803, 18.625], [-5.435, 0.374, 18.682], [-8.115, 4.671, 18.645], [-11.93, 4.697, 20.831], [-1.204, 4.644, 20.831], [-6.574, 4.628, 20.863], [-14.61, 3.283, 20.776], [-3.906, 3.227, 20.806], [-9.286, 3.256, 20.815], [-11.937, 1.892, 20.835], [-1.204, 1.845, 20.833], [-6.579, 1.838, 20.861], [-9.234, 0.42, 20.894], [-14.563, 0.453, 20.848], [-3.85, 0.392, 20.878], [-10.39, 1.81, 23.089], [-15.718, 1.858, 23.088], [-5.018, 1.789, 23.06], [-13.024, 0.446, 23.143], [-2.296, 0.417, 23.111], [-7.676, 0.391, 23.119], [-10.394, 4.685, 23.09], [-15.715, 4.728, 23.085], [-5.017, 4.675, 23.065], [-7.738, 3.233, 23.051], [-13.081, 3.292, 23.076], [-2.355, 3.257, 23.036]]}, "structure_relaxed_in_r2scan": {"lattice_angstrom": [[0.0, 5.676, 0.0], [-16.055, 0.0, 0.0], [0.43, 2.849, 43.876]], "species": ["Al", "Al", "Al", "Al", "Al", "Al", "Al", "Al", "Al", "Nb", "Nb", "Nb", "Nb", "Al", "Al", "Al", "Al", "Al", "Al", "Nb", "Nb", "Al", "Al", "Al", "As", "Al", "As", "Al", "Al", "As", "As", "Al", "Al", "As", "As", "Al", "Al", "As", "Al", "As", "As", "As", "As", "As", "Al", "Al", "Al", "Al", "Al", "Al", "Al", "Al", "As", "As", "As", "As", "Al", "As", "Al", "As", "Al", "As", "Al", "As", "Al", "As", "Al", "As", "Al", "As", "Al", "As", "Al", "As", "Al", "As", "Al", "As", "Al", "As", "Al", "As", "Al", "As", "Al", "As", "Al", "As", "Al", "As", "Al", "As", "Al", "As", "Al", "As", "Al", "As", "Al", "As", "Al", "As", "Al", "As", "Al", "As", "Al", "As", "Al", "As", "Al", "As", "As", "As", "As", "As", "Al", "Al", "Al", "Al", "Al", "Al", "Al", "Al", "As", "As", "As", "As", "As", "Al", "As", "Al", "Al", "As", "As", "Al", "Al", "As", "As", "Al", "Al", "As", "Al", "As", "Al", "Al", "Al", "Nb", "Nb", "Al", "Al", "Al", "Al", "Al", "Al", "Nb", "Nb", "Nb", "Nb", "Al", "Al", "Al", "Al", "Al", "Al", "Al", "Al", "Al", "Al", "Al", "Al", "Al", "Al", "Al", "Al", "Al", "Al", "Nb", "Nb", "Nb", "Al", "Al", "Al", "Al", "Al", "Al", "Al", "Al", "Al", "Nb", "Nb", "Nb"], "cartesian_positions_angstrom": [[-3.936, 4.634, -18.638], [-6.584, 0.361, -18.66], [-3.947, 1.787, -18.63], [-9.258, 4.622, -18.562], [-9.293, 1.758, -18.566], [-1.273, 0.486, -18.612], [-11.904, 0.368, -18.548], [-14.643, 4.762, -18.55], [-14.654, 1.895, -18.527], [-6.56, 3.197, -18.552], [-1.25, 3.321, -18.515], [-11.908, 3.206, -18.474], [-5.08, 0.384, -16.507], [-2.446, 4.796, -16.479], [-7.636, 1.736, -16.437], [-7.65, 4.635, -16.432], [-12.994, 4.601, -16.332], [-13.122, 1.804, -16.334], [-2.528, 1.915, -16.357], [-10.312, 0.275, -16.325], [-15.913, 0.609, -16.314], [-15.656, 3.488, -16.231], [-5.08, 3.262, -16.149], [-10.245, 3.174, -16.126], [-6.211, 1.538, -14.203], [-3.959, 5.663, -14.15], [-14.109, 1.292, -14.078], [-8.328, 5.83, -14.085], [-12.087, 5.52, -14.026], [-1.831, 1.33, -13.998], [-10.35, 1.561, -13.935], [-16.039, 5.317, -13.918], [-6.035, 2.894, -12.157], [-8.057, 4.312, -12.13], [-4.001, 4.253, -12.12], [-14.044, 2.752, -12.066], [-1.987, 2.809, -12.04], [-12.077, 4.212, -11.97], [-10.045, 2.898, -11.952], [-16.029, 4.149, -11.861], [-6.028, 1.449, -10.123], [-10.032, 1.402, -10.017], [-2.037, 1.398, -10.032], [-14.046, 1.399, -10.018], [-4.042, 5.66, -10.081], [-8.018, 5.68, -10.073], [-12.051, 5.668, -10.009], [-16.062, 5.696, -9.967], [-6.025, 2.82, -8.058], [-2.033, 2.835, -8.032], [-10.021, 2.838, -8.024], [-14.044, 2.841, -8.026], [-8.016, 4.263, -8.048], [-4.034, 4.264, -8.046], [-12.033, 4.248, -8.011], [-0.012, 4.239, -8.002], [-12.041, 0.0, -6.021], [-14.048, 1.419, -6.021], [-8.028, 0.0, -6.021], [-10.034, 1.419, -6.021], [-4.014, 0.0, -6.021], [-6.021, 1.419, -6.021], [0.0, 0.0, -6.021], [-2.007, 1.419, -6.021], [-10.034, 2.838, -4.014], [-12.041, 4.257, -4.014], [-6.021, 2.838, -4.014], [-8.028, 4.257, -4.014], [-2.007, 2.838, -4.014], [-4.014, 4.257, -4.014], [-14.048, 2.838, -4.014], [0.0, 4.257, -4.014], [-8.028, 0.0, -2.007], [-10.034, 1.419, -2.007], [-4.014, 0.0, -2.007], [-6.021, 1.419, -2.007], [0.0, 0.0, -2.007], [-2.007, 1.419, -2.007], [-12.041, 0.0, -2.007], [-14.048, 1.419, -2.007], [-6.021, 2.838, 0.0], [-8.028, 4.257, 0.0], [-2.007, 2.838, 0.0], [-4.014, 4.257, 0.0], [-14.048, 2.838, 0.0], [0.0, 4.257, 0.0], [-10.034, 2.838, 0.0], [-12.041, 4.257, 0.0], [-4.014, 0.0, 2.007], [-6.021, 1.419, 2.007], [0.0, 0.0, 2.007], [-2.007, 1.419, 2.007], [-12.041, 0.0, 2.007], [-14.048, 1.419, 2.007], [-8.028, 0.0, 2.007], [-10.034, 1.419, 2.007], [-2.007, 2.838, 4.014], [-4.014, 4.257, 4.014], [-14.048, 2.838, 4.014], [0.0, 4.257, 4.014], [-10.034, 2.838, 4.014], [-12.041, 4.257, 4.014], [-6.021, 2.838, 4.014], [-8.028, 4.257, 4.014], [0.0, 0.0, 6.021], [-2.007, 1.419, 6.021], [-12.041, 0.0, 6.021], [-14.048, 1.419, 6.021], [-8.028, 0.0, 6.021], [-10.034, 1.419, 6.021], [-4.014, 0.0, 6.021], [-6.021, 1.419, 6.021], [-12.034, 4.241, 8.002], [-0.012, 4.25, 8.011], [-8.011, 4.266, 8.047], [-4.029, 4.265, 8.048], [-14.056, 2.843, 8.025], [-2.025, 2.84, 8.022], [-10.012, 2.838, 8.031], [-6.021, 2.822, 8.057], [-12.041, 5.701, 9.965], [-16.053, 5.672, 10.007], [-4.031, 5.685, 10.07], [-8.007, 5.665, 10.08], [-14.057, 1.403, 10.017], [-2.016, 1.406, 10.016], [-10.012, 1.402, 10.032], [-6.02, 1.454, 10.122], [-12.077, 4.155, 11.859], [-2.005, 2.905, 11.948], [-16.03, 4.22, 11.97], [-10.064, 2.816, 12.039], [-14.063, 2.759, 12.063], [-8.05, 4.26, 12.119], [-3.994, 4.318, 12.127], [-6.016, 2.901, 12.155], [-12.071, 5.326, 13.915], [-1.703, 1.574, 13.934], [-10.222, 1.338, 13.997], [-16.023, 5.53, 14.024], [-3.723, 5.841, 14.08], [-14.0, 1.3, 14.075], [-8.092, 5.673, 14.148], [-5.842, 1.546, 14.2], [-1.81, 3.184, 16.126], [-6.974, 3.275, 16.15], [-12.453, 3.501, 16.229], [-12.194, 0.622, 16.311], [-1.741, 0.284, 16.323], [-9.525, 1.928, 16.356], [-14.984, 1.819, 16.331], [-15.113, 4.613, 16.33], [-4.403, 4.649, 16.431], [-4.419, 1.75, 16.434], [-9.606, 4.811, 16.478], [-6.973, 0.398, 16.507], [-0.144, 3.219, 18.475], [-10.802, 3.335, 18.514], [-5.492, 3.211, 18.551], [-13.453, 1.908, 18.525], [-13.464, 4.775, 18.548], [-0.148, 0.381, 18.545], [-2.759, 1.769, 18.564], [-10.78, 0.5, 18.61], [-2.794, 4.634, 18.561], [-8.105, 1.8, 18.63], [-5.468, 0.375, 18.658], [-8.116, 4.648, 18.637], [-11.941, 4.704, 20.816], [-1.23, 4.651, 20.791], [-6.598, 4.633, 20.844], [-14.628, 3.287, 20.77], [-3.912, 3.228, 20.778], [-9.292, 3.263, 20.808], [-11.936, 1.894, 20.818], [-1.217, 1.851, 20.793], [-6.599, 1.826, 20.844], [-9.258, 0.424, 20.867], [-14.588, 0.451, 20.803], [-3.881, 0.391, 20.836], [-10.39, 1.813, 23.084], [-15.734, 1.866, 23.059], [-5.021, 1.794, 23.031], [-13.047, 0.449, 23.106], [-2.328, 0.425, 23.066], [-7.708, 0.39, 23.098], [-10.404, 4.689, 23.082], [-15.74, 4.731, 23.057], [-5.021, 4.663, 23.032], [-7.74, 3.23, 23.04], [-13.087, 3.29, 23.072], [-2.363, 3.262, 23.009]]}}], "notes_on_the_results": {"notes": ["the search could add or remove atoms at the chemical potentials given, as if from a reservoir, and the interface energy includes what that gained; had the two crystals been their only source, with pure elements left over, the same cells would give 1.80 J/m², or less if those elements reacted in turn"]}, "run_times": ["structure search with the learned potential PET-MAD, 5 runs (89 to 204 atoms): 404 to 907 s each on 16 vCPUs (AMD EPYC, Intel Xeon).", "r²SCAN relaxation in our DFT code, 3 runs (192 to 204 atoms): 198 to 308 s each on 16 vCPUs (AMD EPYC).", "r²SCAN single point in our DFT code (204 atoms): 1,203 s on 16 vCPUs (AMD EPYC).", "r²SCAN single point in our DFT code, 2 runs (192 to 204 atoms): 88 to 192 s each on 60 vCPUs (Intel Xeon)."]}